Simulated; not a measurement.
{"formula": "ZrTe5", "space_group": "Cm", "property": "electric field gradients and quadrupole couplings", "method": {"name": "r²SCAN+rVV10", "program": "dft", "known_error": "In our tests on 74 crystals, 83 quadrupole couplings of various elements lay typically 10% from the measured ones, and within 25% four times in five, though small ones can be far off."}, "notes": ["The gradients are for atoms at rest. Vzz is the tensor's principal value of largest size. A coupling is the size of eQVzz/h, for the isotope's tabulated quadrupole moment Q (Stone, IAEA, INDC(NDS)-0833, 2021). A site's number counts its element's sites in the structure's order.", "Spin–orbit coupling is left out, which can move the gradients at and beside Te. In our tests it moved some heavy elements' by next to nothing, and Bi's in Bi₂Se₃ by over half.", "The remaining notes are on the crystal's structure and ground state.", "With spin–orbit coupling a gap in r²SCAN+rVV10 is usually too narrow, so it needn't be nearer the real one than the gap without."], "caution": "The crystal's structure or ground state is in some doubt; see the notes after the results.", "structure": {"cell": {"a": 13.897, "b": 3.998, "c": 8.904, "beta": 127.44}, "sites": [["Zr", "2a", 0, 0, 0], ["Te", "2a", 0.0572, 0, 0.7295], ["Te", "2a", 0.3664, 0, 0.681], ["Te", "2a", 0.5167, 0, 0.2618], ["Te", "2a", 0.6951, 0, 0.191], ["Te", "2a", 0.7523, 0, 0.9094]], "relaxed_in": "r²SCAN+rVV10", "starting_structure": "a calculated one from the Alexandria database"}, "values": {"sites": {"Zr": {"Vzz_1e21_V_per_m2": -3.48, "asymmetry": 0.65, "Vzz_axis": "at 73° to its shortest bond (to Te)", "isotope": "91Zr", "quadrupole_coupling_size_MHz": 14.8, "highest_NQR_line_MHz": 4.16}, "Te1": {"Vzz_1e21_V_per_m2": -74.5, "asymmetry": 0.14}, "Te2": {"Vzz_1e21_V_per_m2": -24.6, "asymmetry": 0.54}, "Te3": {"Vzz_1e21_V_per_m2": 31.0, "asymmetry": 0.01}, "Te4": {"Vzz_1e21_V_per_m2": 72.5, "asymmetry": 0.07}, "Te5": {"Vzz_1e21_V_per_m2": -22.0, "asymmetry": 0.05}}}, "ground_state": {"method": "r²SCAN+rVV10", "program": "dft", "energy_above_hull_meV_per_atom": 41, "magnetic_order": "none"}, "notes_on_the_results": {"notes": ["The remaining notes are on the crystal's structure and ground state.", "The crystal lies 41 meV per atom above another structure of this formula, one from the Materials Project in space group Cmcm.", "In r²SCAN+rVV10, a gap as narrow as this crystal's is often half the real one, or less."]}, "run_times": {"this_property": ["r²SCAN+rVV10 single point with electric field gradients (6 atoms, 225 k-points): 31 s on 4 vCPUs (AMD EPYC)."]}}